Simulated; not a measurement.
{"formula": "CoRu", "space_group": "Pmma", "property": "Bader charges", "method": {"name": "r²SCAN, with Bader's analysis of the density", "program": "our DFT code", "known_error": "In our tests on over 100 crystals, our DFT code's and VASP's mean charges of an element differed by 0.01 e in the median, and by about 0.3 e at most, in perchlorates, where our DFT code's match a calculation with all the electrons."}, "notes": ["A Bader charge is not an oxidation state: in a salt it's usually smaller, and in an alloy it also counts how the atoms share the space.", "Our own script averages the atoms' charges, and gives any maximum of the density on a bond between two like atoms of a non-metal or metalloid to those atoms.", "Electrons between the atoms, as in an electride, count as an atom's unless the density has a maximum there.", "The remaining notes are on the crystal's structure and ground state.", "r²SCAN puts the magnetic metals Cr, Fe and Co too low in energy beside many of their compounds, so one that has been made can seem unstable, most of all where that element is among its competing phases.", "r²SCAN can give a metal moments that are too large, or that the real one lacks, and can choose the wrong order."], "values": {"mean_charges_e": {"Co": 0.15, "Ru": -0.15}, "mean_basin_volumes_Å3": {"Co": 10.2, "Ru": 14.1}}, "structure": {"cell": {"a": 4.134, "b": 2.654, "c": 4.422}, "sites": [["Co", "2e", 0.25, 0, 0.1644], ["Ru", "2f", 0.25, 0.5, 0.6747]], "relaxed_in": "r²SCAN", "starting_structure": "an ordered model of a disordered alloy, made by putting other elements into a structure from the Materials Project or the Crystallography Open Database and relaxing it with the learned potential PET-OMat"}, "ground_state": {"method": "r²SCAN", "program": "our DFT code", "energy_above_hull_meV_per_atom": 183, "magnetic_order": "antiferromagnetic"}, "run_times": {"this_property": ["Our DFT code, r²SCAN single point with Bader charges (8 atoms, 2,080 k-points, spin-polarised): 38 s on 16 vCPUs (AMD EPYC)."]}}